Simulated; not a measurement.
{"formula": "LaMgAuP2", "space_group": "P3m1", "property": "band gap under pressure", "method": {"name": "r²SCAN, from cells of slightly less and more volume with the shape and atoms relaxed, at 0 K", "program": "dft", "known_error": "In our tests of r²SCAN on nine mostly stiff crystals without moments, the gap's dE/d ln V was on average 1.0 eV from the measured one and its dE/dP 7 meV per GPa, though a soft crystal's error per GPa can be many times that."}, "notes": ["The slopes leave out spin–orbit coupling, which can change them."], "caution": "Some of these results are doubtful; see the notes after them.", "structure": {"cell": {"a": 4.243, "c": 6.985}, "sites": [["La", "1a", 0, 0, 0], ["Mg", "1b", "1/3", "2/3", 0.4005], ["Au", "1c", "2/3", "1/3", 0.664], ["P", "1b", "1/3", "2/3", 0.7658], ["P", "1c", "2/3", "1/3", 0.2674]], "relaxed_in": "r²SCAN", "starting_structure": "a calculated one, made by putting other elements into a structure from the Materials Project or the Crystallography Open Database and relaxing it with the learned potential PET-OMat"}, "values": {"gap_slope_with_pressure_meV_per_GPa": null, "gap_slope_with_log_volume_eV": null, "least_direct_gap_slope_with_log_volume_eV": null, "hydrostatic_bulk_modulus_GPa": 77.8}, "ground_state": {"method": "r²SCAN", "program": "dft", "energy_above_hull_meV_per_atom": 0, "band_gap_eV": 0.61, "band_gap_with_spin_orbit_eV": 0.57, "magnetic_order": "none"}, "notes_on_the_results": {"notes": ["With 2% less and more volume (steps of 0.02 in ln V), and the shape and atoms relaxed, the pressure changes by +1.66 and −1.45 GPa, which is a bulk modulus of 77.8 GPa. Each 1% of volume changes a by 0.29% and c by 0.41%.", "The r²SCAN gap changes by +4 meV when squeezed and by −24 meV when stretched. Those make no single slope. The squeezed side alone gives a dE/d ln V of −0.20 eV and the stretched side −1.19, and neither counts as a result.", "The least direct gap changes by +95 meV when squeezed and by −119 meV when stretched. Those make no single slope. The squeezed side alone gives a dE/d ln V of −4.73 eV and the stretched side −5.97, and neither counts as a result.", "The remaining notes are on the crystal's structure and ground state.", "At its size, the gap in r²SCAN is typically 20 to 40% too narrow, by our tests, and can be under half the real one."]}, "run_times": {"this_property": ["r²SCAN relaxation in a fixed cell, 5 runs (5 atoms, 450 k-points): from 17 s (3 steps) to 27 s (5 steps) on 4 vCPUs (AMD EPYC), summing to 1.9 min.", "r²SCAN single point with band energies, 3 runs (5 atoms, 243 k-points, bands at 47 k-points): 10 s each on 4 vCPUs (AMD EPYC), summing to 30 s.", "Together these used 9.4 vCPU-minutes."]}}